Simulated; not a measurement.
{"formula": "Zn2Ta2O7", "space_group": "C2/m", "property": "relaxed structure and formation energy", "method": {"name": "r²SCAN", "program": "dft", "known_error": "On oxides and halides in our tests, it missed measured formation enthalpies by 0.07 eV per atom and volumes by 1% on average. Its competing phases and elements may have used any of our builds. Put on one zero, their energies agreed within 0.13 meV per atom in nine of ten, but about one magnetic run in fifty ended in another state."}, "notes": ["A learned potential took the relaxation's first steps, and DFT finished it. No distortion of lower symmetry was looked for, except any that an order of spins or orbitals brings, so the crystal may be unstable against one.", "The values with spin–orbit coupling rest on a further run, with no atom moved. All the others leave it out.", "The hull is built from a list of measured and predicted phases of these elements, in the same method. Most of those were relaxed by a learned potential and then loosely by DFT, which in a few left the potential's cell as it was.", "In our tests the cohesive energies of 22 transition metals missed by 0.4 eV per atom on average, and a compound carries its elements' errors in proportion.", "A label such as O1 counts that element's sites, in the structure's order.", "The formation energy is relative to hcp Zn, bcc Ta and O₂ molecules.", "In a wide-gap oxide of Ti, V, Nb, Ta, Mo or W, the gap in r²SCAN is typically 0 to 15% below the measured edge of absorption, by our tests."], "caution": "Some of these results are doubtful; see the notes after them.", "structure": {"cell": {"a": 6.729, "b": 8.5, "c": 5.33, "beta": 104.14}, "sites": [["Zn", "4g", 0, 0.3145, 0], ["Ta", "4i", 0.2495, 0, 0.3977], ["O", "2c", 0, 0, 0.5], ["O", "4i", 0.4523, 0, 0.7273], ["O", "8j", 0.2127, 0.1817, 0.2075]], "relaxed_in": "r²SCAN", "before_relaxation": {"source": "a calculated one from the Alexandria database", "space_group": "C2/m", "cell": {"a": 6.79, "b": 8.681, "c": 5.397, "beta": 104.26}, "sites": [["Zn", "4g", 0, 0.3149, 0], ["Ta", "4i", 0.2485, 0, 0.3961], ["O", "2c", 0, 0, 0.5], ["O", "4i", 0.4515, 0, 0.7263], ["O", "8j", 0.2111, 0.1794, 0.206]]}}, "values": {"formation_energy_eV_per_atom": -2.482, "energy_above_hull_meV_per_atom": 101, "cohesive_energy_eV_per_atom": 6.0, "band_gap_eV": 3.93, "gap_is_direct": false, "least_direct_gap_eV": 4.13, "density_g_per_cm3": 6.79, "volume_Å3_per_atom": 13.44, "magnetic_order": "none", "formation_energy_with_spin_orbit_eV_per_atom": -2.48, "band_gap_with_spin_orbit_eV": 3.91, "least_direct_gap_with_spin_orbit_eV": 4.12, "dimensions_of_bonding": 3, "is_polar": false, "nearest_neighbours_Å": {"Ta–O": 1.83, "Zn–O": 1.94}, "neighbours": {"Zn": "6 O (2 at 1.94, 2 at 2.12 and 2 at 2.45 Å)", "Ta": "5 O (4 at 1.83 to 1.94 and 1 at 2.26 Å) [TaO₅ trigonal bipyramid]", "O1": "2 Ta at 1.89 Å (180° apart)", "O2": "2 Ta at 1.94 and 2.26 Å and 2 Zn at 2.12 Å", "O3": "1 Ta at 1.83 Å and 2 Zn at 1.94 and 2.45 Å"}, "shortest_distances_of_other_pairs_Å": {"Zn–Zn": 3.15, "Ta–Ta": 3.28, "Zn–Ta": 3.4}, "lowest_mixture_of_other_formulas": [{"formula": "Zn3Ta2O8", "space_group": "C2/c", "share_of_atoms": 0.591, "formation_energy_eV_per_atom": -2.438, "structure_is_from": "the Materials Project"}, {"formula": "ZnTa2O6", "space_group": "Pbcn", "share_of_atoms": 0.409, "formation_energy_eV_per_atom": -2.794, "structure_is_from": "the Materials Project"}], "energy_above_that_mixture_meV_per_atom": 101}, "notes_on_the_results": {"notes": ["Through its 6 O, Zn shares edges with 3 Zn and 2 Ta, and corners with 4 Ta. Through its 5 O, Ta shares edges with 2 Zn and 1 Ta, and corners with 4 Zn and 1 Ta (Ta–O–Ta 180°).", "Another structure of this formula, one built by analogy with a form of Zn₂V₂O₇, in space group C2/c, lies 24 meV per atom below the crystal. That structure has a formation energy of −2.507 eV per atom and 13.5 Å³ per atom, and is listed with 22 atoms in its primitive cell. On its own mesh of k-points, that structure's gap is 4.3 eV in r²SCAN.", "No moments survive from a start with parallel spins.", "The band gap is indirect, from a point near k = (0.1, 0, −0.34) to the zone-boundary point k = (0, 1, 0). The least direct gap lies at the zone-boundary point k = (0, 1, 0). Here k is in the reciprocal axes of the conventional cell."]}, "run_times": {"relaxation_and_ground_state": ["The learned potential PET-MAD, first guess at the structure, which DFT may not use (11 atoms): 9 s on 4 vCPUs (Intel Xeon).", "r²SCAN single point, 3 runs (11 atoms): from 6 s (40 k-points) to 15 s (75 k-points, spin-polarised) on 4 vCPUs (Intel Xeon), summing to 31 s.", "r²SCAN relaxation (11 atoms, 75 k-points, 7 steps): 17 s on 4 vCPUs (Intel Xeon Platinum 8488C).", "r²SCAN single point with band energies (11 atoms, 75 k-points, bands at 126 k-points): 13 s on 16 vCPUs (Intel Xeon).", "r²SCAN single point with band energies, 2 runs (11 atoms, 75 k-points): 6 s (bands at 24 k-points) and 7 s (bands at 26 k-points) on 4 vCPUs.", "r²SCAN+SOC single point with band energies (11 atoms, 40 k-points, bands at 12 k-points): 23 s on 4 vCPUs (Intel Xeon Platinum 8259CL).", "Together these used 9.7 vCPU-minutes."]}}